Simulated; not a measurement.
{"formula": "La8CoRuIr2", "space_group": "P2/m", "property": "orbital make-up of the electronic states", "method": {"name": "r²SCAN, with Löwdin's projections of the states", "program": "our DFT code", "known_error": "In our tests on 61 crystals, our DFT code and VASP agreed within 0.05 eV on a centre and 1 point on a share nine times in ten, but another choice of orbitals often changes a share by 10 to 60% of itself, and typically moves a centre by 0.1 eV, or by 0.3 for an early metal's d and 0.7 for a metal's p."}, "notes": ["Our DFT code projects the states on free atoms' orbitals, made orthogonal by Löwdin's method, and our own script averages over energy, so counts and shares are approximate.", "A shell's centre is the mean energy of the middle 80% of its filled states, over all its element's atoms, and its marks are the means around their 10% and 90% points. Its count includes its share of the bonds, so a formally empty shell has one too.", "Energies are from the Fermi level, and states are counted down to −12 eV, or −17 for La 5d. A shell may have gaps between its marks, so its centre is a mean and needn't be a level. Weight in a distant band can pull a mark far out, and the centre too.", "Densities of states are of both spins, and are converged to about 5%, except beside narrow peaks and in dips. Those at the Fermi level are averaged over about 0.1 eV, so beside a steep edge they take in its tail.", "The rest of the states lies in shells that aren't named, such as most elements' outer s, or in no orbital, as between the atoms. Most metals' empty p shells aren't projected on, so their neighbours' counts and shares take in part of that weight.", "The d shell of La is wide enough to take in part of the neighbours' states, so its weight in the filled states and at the Fermi level can be too high.", "The f shell of La is empty in the free atom, so its count is mixed in from other states, and its weight in the filled states and at the Fermi level depends much on the projection.", "These states are calculated without spin–orbit coupling, which would split Ir 5d.", "The remaining notes are on the crystal's structure and ground state.", "r²SCAN puts the magnetic metals Cr, Fe and Co too low in energy beside many of their compounds, so one that has been made can seem unstable, most of all where that element is among its competing phases."], "structure": {"cell": {"a": 6.733, "b": 8.526, "c": 6.774, "beta": 90.73}, "sites": [["La", "2m", 0.2847, 0, 0.6792], ["La", "2n", 0.2845, 0.5, 0.6775], ["La", "4o", 0.2068, 0.2451, 0.1718], ["Co", "1a", 0, 0, 0], ["Ru", "1b", 0, 0.5, 0], ["Ir", "2l", 0.5, 0.2487, 0.5]], "relaxed_in": "r²SCAN", "starting_structure": "a calculated one from the Alexandria database"}, "values": {"filled_shells": {"La 5d": {"electrons_per_atom": 2.1, "centre_eV": -1.9, "lower_mark_eV": -3.4, "upper_mark_eV": -0.4}, "La 4f": {"electrons_per_atom": 0.2, "centre_eV": -1.94, "lower_mark_eV": -3.2, "upper_mark_eV": -0.4}, "Co 3d": {"electrons_per_atom": 8.0, "centre_eV": -1.58, "lower_mark_eV": -2.1, "upper_mark_eV": -1.2}, "Ru 4d": {"electrons_per_atom": 7.4, "centre_eV": -2.04, "lower_mark_eV": -2.8, "upper_mark_eV": -1.4}, "Ir 5d": {"electrons_per_atom": 8.0, "centre_eV": -2.95, "lower_mark_eV": -3.4, "upper_mark_eV": -2.1}}, "states_at_the_fermi_level_per_eV_per_atom": 0.73, "mean_states_per_eV_per_atom_in_ranges_from_the_fermi_level": {"−1.5 to 0 eV": 0.83, "−0.3 to 0 eV": 0.65, "0 to 0.3 eV": 0.85, "0 to 1.5 eV": 1.4}, "shares_at_the_fermi_level_percent": {"La 5d": 70, "La 4f": 6, "Co 3d": 3, "Ir 5d": 3, "Ru 4d": 2, "the rest": 17}, "states_at_the_fermi_level_per_eV_per_atom_of_its_element": {"La 5d": 0.76, "La 4f": 0.069, "Co 3d": 0.24, "Ru 4d": 0.14, "Ir 5d": 0.11}}, "ground_state": {"method": "r²SCAN", "program": "our DFT code", "energy_above_hull_meV_per_atom": 47, "magnetic_order": "none"}, "notes_on_the_results": {"notes": ["Within 1.5 eV of the Fermi level the density of states, per eV and atom and averaged over about 0.1 eV, is highest (2.00) at the lower end of that range. Within 1.5 eV of the Fermi level it is lowest (0.36) at −0.55 eV."]}, "run_times": {"this_property": ["Our DFT code, r²SCAN single point with density of states (12 atoms, 144 k-points, 800-point k-mesh for the density of states): 97 s on 16 vCPUs (AMD EPYC)."]}}